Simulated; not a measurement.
{"property": "capture of carriers at a defect's level", "host": "Hf₀.₅Zr₀.₅O₂ in hafnia's polar orthorhombic form, with Hf and Zr in alternate (001) planes", "formula": "HfZrO4", "space_group": "Pc", "defect": "Y on a site of Hf next to a vacancy of O", "symbol": "Y_Hf–v_O", "level": "(-2/-3)", "lies_on": "site 2 of O's 4 kinds (2 Hf and 1 Zr at a mean 2.11 Å in the crystal)", "series": ["Capture at the levels of Y_Hf–v_O in Hf₀.₅Zr₀.₅O₂ in hafnia's polar orthorhombic form, with Hf and Zr in alternate (001) planes", "Capture at the (-2/-3) level of Y_Hf in Hf₀.₅Zr₀.₅O₂ in hafnia's polar orthorhombic form, with Hf and Zr in alternate (001) planes, alone and with a neighbouring defect", "Capture at the (-2/-3) level of v_O in Hf₀.₅Zr₀.₅O₂ in hafnia's polar orthorhombic form, with Hf and Zr in alternate (001) planes, alone and with a neighbouring defect"], "method": "Every value is calculated by DFT, and not measured, in our plane-wave PAW DFT code. Each is under its method's name: the screened hybrid HSE06; DD-r²SCAN, which is r²SCAN with a share of 1/ε∞ = 0.205 of unscreened exact exchange; the middle-range hybrid HISS; or plain r²SCAN, whose gap is too narrow. The cell has 144 sites, on r²SCAN's lattice, with one mean-value k-point and smooth cutoffs centred on 510 eV (HSE06 and HISS) and 540 eV (DD-r²SCAN and r²SCAN). Each charge's start came from a search of many sites, shapes and spins in r²SCAN and HSE06, on an earlier build. HSE06 relaxed those starts. To find two states that a downhill path joins, one charge's structure is then given the other charge and relaxed. Each method relaxed both states at those spins, and followed each along the line through the minima, with closed shells kept unpolarised. Lower electronic states were searched for at both minima's structures, and not at the other points. The points take a looser SCF tolerance than the default, which moved a test's energy by under 0.2 meV. Where the carrier leaves its orbital on the defect, the difference of the two curves is extended as a straight line. Levels have Kumagai and Oba's correction (Phys. Rev. B 89, 195205), and count from that method's own band edges. The ions beyond the cell are added, as a second vibration that a point charge displaces, to the relaxation energies, Huang–Rhys factors, light, barriers and cross-sections. Cross-sections follow Alkauskas, Yan and Van de Walle (Phys. Rev. B 90, 075202), on each method's anharmonic curves. All take HSE06's electron–phonon coupling with the bands within 26 meV of the edge, uncorrected for the cell's charge, and a point charge's Sommerfeld factor at HSE06's harmonic mean mass. That analysis is by our own code. There is no spin–orbit coupling, dispersion term, vibrational entropy or narrowing of the gap by vibrations.", "lab_check": {"result": "This kind missed most of the marks that were set before it was compared with measurements. Only its levels passed. The figures are HSE06's, mostly for Si, Ge and GaN, and no gate oxide or silicon nitride was checked.", "levels": "Passed in HSE06 and DD-r²SCAN, and missed in the other two. 55 of 57 were found, and missed by 0.13 eV on average (10% of the gap), and by up to 0.67. DD-r²SCAN's missed by 0.13, HISS's by 0.18 and r²SCAN's by 0.28. Differences within a host missed by 0.14 eV, which is 90% of their mean size, though those over 0.2 eV had the right sign in 93% of pairs. The only three in oxides (Ga₂O₃ and ZnO) were all about 0.4 eV too shallow (34 to 71% of their depth). HSE06's gaps of GaN and AlN are 8% too narrow, and the other hybrids' 5 to 16% too wide. Oxides' gaps may be further off.", "relaxation_energies": "Missed. 20 were too large by 0.17 eV on average (53% of the measured mean), as an offset and not a factor, and the other hybrids' were larger still. In GaN about 0.07 eV of that comes from how the measured ones are defined. Changes within a host were good to 28%, and those over 0.1 eV had the right sign in 96% of pairs. Ten phonon energies were 37% too low, largely as they leave out the ions beyond the cell.", "light": "Missed. All 16 energies were too low, by 0.45 eV on average (17%; DD-r²SCAN's missed by 12% and HISS's by 11%) and by up to 1.3 in ZnO, though changes over 0.2 eV within a host all had the right sign. Ten widths in GaN were within 11% on average, but their order was unreliable.", "cross_sections": "Missed badly. 30 of 44 got a value. The 16 that release under three times their relaxation energy were off by a median factor of 10, and by up to 10⁵. The other 14 were off by a median factor of about 6,000, and by up to 10¹⁰ or more, nearly all too low, as were all 7 at attractive centres.", "barriers": "Missed. The cross-sections' own had a value for only 11, which missed by 0.02 eV on average, or as much as their size. Of the 16 classical barriers on the curves, 8 were under 0.1 eV, and the rest were 0.12 to 2.3 eV. So a high barrier or a small cross-section here doesn't show that the real capture is slow."}, "known_error": "A random sample, of 69 levels of 25 defects, was repeated in HSE06 in a cell about twice as large, at one k-point. In gaps over 2 eV the levels moved by 0.3% of the gap on average, the relaxation energies by 1.5% of their mean and the barriers by 5% of theirs. In narrower gaps those were 1.3%, 7% and 27%, the last mostly in a few cases. Cross-sections typically moved under twofold, but at worst by over 10⁵ (in Ge). By the later, fuller set of those repeats, about one in nine distances between the minima, and one in seven Huang–Rhys factors, moved by 10% or more. Searching 26 crossings in all coordinates changed their barriers by about 20% of their mean, and lowered 5 by over 0.1 eV. In a small cell, VASP's HSE06 repeated 172 sums of the two relaxation energies to 0.3% of their mean in the wider gaps, and to 0.5% in the narrower. In one more it ended in another electronic state, and was 55% higher. A barrier that rests on an extended curve is rough. Searching 61 defects again, with three times the random moves, found a lower state at 7 of their 183 stable charges (4%).", "definitions": "Q is the mass-weighted distance along the straight line from the higher charge's minimum (x = 0) to the lower's (x = 1). A charge's relaxation energy is its energy at the other's structure above its own minimum. Its phonon energy is from the cell's curvature along Q about that minimum, and its Huang–Rhys factor counts the phonons in its relaxation. A barrier on the curves is the least classical energy at which the two states meet, with the carrier at its band's edge. Tunnelling or a crossing off the line can make a real activation energy far lower, and a repulsive centre's field adds to it. Marcus's is (released − λ)²/4λ, for the mean relaxation energy λ, where the two are within twofold. A capture is inverted if it releases more than the final charge's relaxation energy. Light's energies are vertical ones, between the level and that band's edge. They're given where they lie in the gap and both charges keep the carrier on the defect, and don't show that it glows. A width is at half height, for a Gaussian. It takes one vibration along the line for all those in the cell, and so is narrower than they would give wherever soft and stiff ones both take part. A cross-section is for direct capture by many phonons alone, into one final structure, and is the coefficient over √(3kT/m), with the density-of-states mass. It leaves out capture through excited or hydrogen-like states, other vibrations, Auger capture and light, so a real one can be far larger. The carrier is taken to be in its band, though many oxides trap holes by themselves. A host's atom between the sites, with an empty site beside it, has sometimes just swung aside by about 1 Å, with its bonds whole. A small v is a vacancy.", "notes_with_values_in_HSE06_unless_they_name_another_method": ["In this host HSE06 traps a hole with no defect, about 0.35 eV from its band's edge. So a defect binds one only by as much as its level is deeper than that.", "Some of these results are doubtful; see the notes after them."], "band_gap_eV": {"HSE06": 5.62, "DD-r²SCAN": 6.33, "HISS": 6.49, "r²SCAN": 4.47}, "level_above_valence_band_eV": {"HSE06": 5.22, "DD-r²SCAN": 5.7, "HISS": 6.0, "r²SCAN": 4.43}, "distance_between_the_minima_u½Å": {"HSE06": 3.26, "DD-r²SCAN": 3.27, "HISS": 3.23, "r²SCAN": 2.96}, "longest_move_of_an_atom_Å": {"HSE06": 0.27, "DD-r²SCAN": 0.27, "HISS": 0.26, "r²SCAN": 0.23}, "part_of_each_relaxation_energy_from_ions_beyond_the_cell_eV": 0.29, "states": [{"charge": -2, "net_spin_μB": 1, "structure_in_HSE06": "One Y lies on a 7-fold site of Hf, with 6 O at 2.24 to 2.42 Å. A 3-fold site of O is empty, 1.88 Å from the Y.", "relaxation_energy_eV": {"HSE06": 0.87, "DD-r²SCAN": 0.89, "HISS": 0.92, "r²SCAN": 0.79}, "phonon_energy_meV": {"HSE06": 22, "DD-r²SCAN": 23, "HISS": 23, "r²SCAN": 22}, "Huang_Rhys_factor": {"HSE06": 30.0, "DD-r²SCAN": 30.0, "HISS": 31.0, "r²SCAN": 26.0}}, {"charge": -3, "net_spin_μB": 0, "structure_in_HSE06": "One Y lies on a 7-fold site of Hf, with 6 O at 2.23 to 2.39 Å. A 3-fold site of O is empty, 1.90 Å from the Y.", "relaxation_energy_eV": {"HSE06": 0.74, "DD-r²SCAN": 0.75, "HISS": 0.79, "r²SCAN": 0.6}, "phonon_energy_meV": {"HSE06": 23, "DD-r²SCAN": 23, "HISS": 24, "r²SCAN": 22}, "Huang_Rhys_factor": {"HSE06": 23.0, "DD-r²SCAN": 23.0, "HISS": 24.0, "r²SCAN": 18.0}}], "electron_capture": {"reaction": "Y_Hf–v_O(-2) + e⁻ → Y_Hf–v_O(-3)", "centre": "repulsive", "energy_released_eV": {"HSE06": 0.4, "DD-r²SCAN": 0.63, "HISS": 0.49, "r²SCAN": 0.03}, "barrier_on_the_curves_eV": {"HSE06": 0.05, "DD-r²SCAN": 0.01, "HISS": 0.04}, "Marcus's_barrier_eV": {"HSE06": 0.05, "DD-r²SCAN": 0.01, "HISS": 0.04, "r²SCAN": 0.16}, "absorbed_light_that_frees_the_carrier_eV": {"HSE06": 1.27, "DD-r²SCAN": 1.53, "HISS": 1.41, "r²SCAN": 0.82}, "direct_multiphonon_cross_section_at_300_K_cm²": {"HSE06": 2.9e-18, "DD-r²SCAN": 1.6e-17, "HISS": 4.5e-18, "r²SCAN": 1.9e-20}, "its_range_among_the_hybrids_in_decades": 0.7, "in_HSE06": {"coupling_eV_per_u½Å": 0.034, "coupling_taken_at": "Y_Hf–v_O(-3)", "Sommerfeld_factor_at_300_K": 0.0004, "coefficient_at_300_K_cm³_per_s": 2.5e-11, "cross_section_cm²": {"150 K": 2e-19, "450 K": 1e-17}, "its_activation_energy_near_300_K_eV": 0.09}}, "hole_capture": {"reaction": "Y_Hf–v_O(-3) + h⁺ → Y_Hf–v_O(-2)", "centre": "attractive", "energy_released_eV": {"HSE06": 5.22, "DD-r²SCAN": 5.7, "HISS": 6.0, "r²SCAN": 4.43}, "barrier_rests_on_an_extended_curve_in": "r²SCAN", "barrier_on_the_curves_eV": {"HSE06": "over 2.5", "DD-r²SCAN": "over 2.5", "HISS": "over 2.5", "r²SCAN": "over 2.5"}, "Marcus's_barrier_eV": {"HSE06": "over 2.5", "DD-r²SCAN": "over 2.5", "HISS": "over 2.5", "r²SCAN": "over 2.5"}, "emitted_light_eV": {"HSE06": 4.35, "DD-r²SCAN": 4.8, "HISS": 5.08, "r²SCAN": 3.65}, "its_width_at_0_K_eV": {"HSE06": 0.45, "DD-r²SCAN": 0.45, "HISS": 0.46, "r²SCAN": 0.44}, "doubts_on_the_cross_section": "In HSE06 the capture releases over three times its relaxation energy, where one vibration gives far too little, and other routes usually take over. An attractive centre often captures much faster through its hydrogen-like states.", "direct_multiphonon_cross_section_at_300_K_cm²": {"HSE06": "under 1e-24", "DD-r²SCAN": "under 1e-24", "HISS": "under 1e-24", "r²SCAN": "under 1e-24"}, "in_HSE06": {"coupling_eV_per_u½Å": 0.015, "coupling_taken_at": "Y_Hf–v_O(-2)", "Sommerfeld_factor_at_300_K": 27.0}}, "agreement_between_methods": {"the_level_lies": {"in the gap's upper half": "HSE06, DD-r²SCAN, HISS and r²SCAN"}, "the_lower_barrier_on_the_curves_is": {"the electron's": "HSE06, DD-r²SCAN, HISS and r²SCAN"}, "the_electron's_capture_is": {"not inverted": "HSE06, DD-r²SCAN, HISS and r²SCAN"}, "the_hole's_capture_is": {"inverted": "HSE06, DD-r²SCAN, HISS and r²SCAN"}, "range_of_λ_among_the_hybrids_as_percent_of_its_mean": 6}, "atoms_in_HSE06": {"orbital_that_takes_the_carrier": "By Löwdin's projections at x = 0.5 and one k-point, which can make like atoms differ, it has 20% on Hf1 (mostly d), 15% on Zr3 (mostly d), 14% on Zr1 (mostly d), 9% on Y1 (mostly d) and 9% on Zr2 (mostly d), and 5% on the half of the atoms that is furthest from the defect.", "bonds_and_near_distances_that_change_most_Å_from_-2_to_-3": ["Hf3–O10 3.218 → 2.917", "O12–Zr1 2.400 → 2.679", "Zr1–Hf1 3.365 → 3.155", "Zr2–O13 2.236 → 2.394", "Zr2–O11 2.334 → 2.474", "Zr1–Y1 3.590 → 3.474", "Hf2–O7 2.250 → 2.168", "O9–Zr1 2.168 → 2.222", "Hf1–Y1 3.564 → 3.532"], "shortest_distances_between_a_vacancy's_neighbours_Å": ["Zr–Hf 3.37 → 3.16 (3.43 in the perfect crystal)", "Zr–Y 3.59 → 3.47 (3.72 in the perfect crystal)", "Hf–Y 3.56 → 3.53 (3.77 in the perfect crystal)"], "columns": "atom | place at x = 0, in Å from the defect's middle | move to x = 1, in Å | moments at x = 0 and 1, in μB | Bader charges likewise", "nearest_atoms": ["Y1 | 0.39 -0.78 0.36 | 0.01 0.00 0.02 | 0.09 0.00 | 2.10 2.11", "Hf1 | -2.08 1.79 0.38 | 0.04 -0.01 -0.01 | 0.15 0.00 | 2.24 1.99", "Zr1 | 0.10 1.74 -2.19 | -0.12 -0.07 0.13 | 0.06 0.00 | 2.01 1.76", "O1 | -0.97 -1.97 1.68 | 0.00 0.00 0.00 | 0.00 0.00 | -1.39 -1.39", "O2 | 2.24 0.19 -0.46 | 0.01 -0.01 0.02 | 0.00 0.00 | -1.40 -1.40", "O3 | 1.06 0.08 2.34 | 0.00 0.01 0.01 | 0.02 0.00 | -1.38 -1.38", "O4 | 1.60 -2.31 -0.96 | 0.00 0.00 0.00 | 0.00 0.00 | -1.40 -1.40", "O5 | -1.15 -2.01 -0.92 | 0.01 0.02 0.00 | 0.01 0.00 | -1.40 -1.41", "O6 | 1.76 -2.30 1.65 | 0.00 0.01 -0.01 | 0.00 0.00 | -1.38 -1.39", "O7 | -1.09 3.12 -0.93 | 0.00 0.09 0.02 | 0.01 0.00 | -1.42 -1.43", "O8 | -3.01 0.10 -0.30 | -0.04 -0.02 0.10 | 0.01 0.00 | -1.41 -1.40", "O9 | 1.54 2.79 -0.94 | 0.05 0.00 -0.04 | 0.01 0.00 | -1.41 -1.42", "O10 | -1.61 0.81 -3.02 | 0.09 -0.14 -0.21 | 0.02 0.00 | -1.39 -1.39", "Zr2 | -2.40 -0.82 -2.10 | 0.02 0.11 0.09 | 0.10 0.00 | 2.63 2.50", "Zr3 | 0.14 1.80 2.82 | -0.01 0.01 -0.02 | 0.24 0.00 | 2.53 2.57", "Hf2 | 0.50 4.10 0.34 | 0.00 -0.06 -0.01 | 0.04 0.00 | 2.76 2.72", "O11 | -0.84 -1.91 -3.45 | 0.03 -0.06 -0.01 | 0.00 0.00 | -1.39 -1.38", "O12 | 1.79 2.82 -3.51 | 0.05 0.06 -0.06 | 0.00 0.00 | -1.39 -1.38", "Hf3 | 0.50 -0.91 -4.73 | -0.03 0.03 0.04 | 0.00 0.00 | 2.77 2.77", "O13 | -3.48 -2.25 -3.44 | -0.02 -0.01 -0.01 | 0.00 0.00 | -1.40 -1.40"]}, "curves_in_HSE06": {"columns": "x | Q in u½Å | the cell's energy in eV above its own minimum, of Y_Hf–v_O(-2) | of Y_Hf–v_O(-3). Brackets mark a point that the curve leaves out, as one charge's electrons are changing their state there or before it, and a dash one that wasn't obtained.", "points": ["-1.65 | -5.39 | 2.618 | –", "-1.28 | -4.18 | 1.436 | –", "-0.91 | -2.95 | 0.644 | (1.373)", "-0.49 | -1.61 | 0.169 | (0.852)", "0.00 | 0.00 | 0.000 | 0.450", "0.25 | 0.82 | 0.037 | 0.284", "0.50 | 1.63 | 0.144 | 0.141", "0.75 | 2.45 | 0.323 | 0.039", "1.00 | 3.26 | 0.585 | 0.000", "1.48 | 4.84 | 1.387 | 0.189", "1.84 | 6.01 | 2.284 | 0.626", "2.22 | 7.25 | 3.555 | 1.415", "2.62 | 8.54 | 5.234 | 2.609"]}, "host_crystal": {"primitive_cell_Å": ["0.0000 5.0511 0.0000", "-0.0077 0.0000 5.0781", "5.2654 0.0000 -0.0080"], "supercell_matrix": [[-2, 1, -1], [1, -2, -1], [-1, -2, 1]], "nearest_image_Å": 12.5, "means_over_directions_in_r²SCAN": {"optical_permittivity": 4.88, "static_permittivity": 23.6, "mean_longitudinal_optical_phonon_meV": 83}, "masses_of_one_band_and_valley_in_HSE06": {"electron": {"density_of_states": 1.8, "harmonic_mean": 1.8}, "hole": {"density_of_states": 2.5, "harmonic_mean": 1.7}}}, "notes_on_the_results": {"notes_with_values_in_HSE06_unless_they_name_another_method": ["Y_Hf–v_O(-2) is never the lowest charge (a negative U), by at least 0.08 eV: -1 and -3 are equal at 5.30 eV from the valence band's edge, though their lowest states and its own aren't all on one kind of site.", "In the search for starts this pair at -2 and -3 lay above its separated parts at every Fermi level, so there it isn't bound, and would last only while they can't move."]}, "run_times": ["HSE06 relaxation and search for lower electronic states in our DFT code, 3 runs (143 atoms): 36 to 49 s each on one H100.", "HSE06 in our DFT code: both charges' relaxations, the points of both curves, and the searches for lower electronic states (143 atoms): 317 s on one H100.", "HSE06 relaxation of the perfect supercell, and band edges in the primitive cell, in our DFT code (144 atoms): 24 s on one H200.", "HSE06 electron–phonon couplings with the band edges in our DFT code (143 atoms): 141 s on one H100.", "DD-r²SCAN in our DFT code: both charges' relaxations, the points of both curves, and the searches for lower electronic states (143 atoms): 374 s on one H100.", "DD-r²SCAN relaxation of the perfect supercell, and band edges in the primitive cell, in our DFT code (144 atoms): 24 s on one H200.", "HISS in our DFT code: both charges' relaxations, the points of both curves, and the searches for lower electronic states (143 atoms): 328 s on one H100.", "HISS relaxation of the perfect supercell, and band edges in the primitive cell, in our DFT code (144 atoms): 34 s on one H200.", "r²SCAN in our DFT code: both charges' relaxations, the points of both curves, and the searches for lower electronic states (143 atoms): 1,741 s on 32 vCPUs (AMD EPYC 9755).", "r²SCAN relaxation of the perfect supercell, and band edges in the primitive cell, in our DFT code (144 atoms): 17 s on 32 vCPUs (AMD EPYC)."]}